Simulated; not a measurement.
{"formula": "CaMg3O4", "space_group": "Cmmm", "property": "large polarons", "method": {"name": "r²SCAN, by Fröhlich's model and Feynman's solution of it, from the band masses, the Born charges and the vibrations at Γ", "program": "dft", "known_error": "In our tests on six simple semiconductors and halides, the electrons' coupling lay within 20% of the value that follows from measurements in five (listed by Devreese, arXiv:cond-mat/0004497) and was half of it in CuCl (whose measured phonon we took from memory), and holes, edges of d or f bands and compounds of Pb, Bi or Po weren't tested."}, "notes": ["Masses are in electron masses, at the polar phonons' energy from each band edge, and α is the Fröhlich coupling. The model leaves out short-range forces, which can trap a carrier whatever its α.", "The remaining notes are on the crystal's structure and ground state.", "The gap in r²SCAN is typically 20 to 30% too narrow, by our tests."], "structure": {"cell": {"a": 6.194, "b": 8.747, "c": 3.089}, "sites": [["Ca", "2a", 0, 0, 0], ["Mg", "2b", 0.5, 0, 0], ["Mg", "4f", 0.25, 0.25, 0.5], ["O", "4h", 0.268, 0, 0.5], ["O", "4i", 0, 0.2588, 0]], "relaxed_in": "r²SCAN", "starting_structure": "a calculated one from the Alexandria database"}, "values": {"electron_frohlich_coupling": 1.86, "electron_polaron_binding_meV": 150, "electron_polaron_mass_m_e": 0.53, "hole_frohlich_coupling": 4.15, "hole_polaron_binding_meV": 348, "hole_polaron_mass_m_e": null, "mean_longitudinal_polar_phonon_meV": 79}, "ground_state": {"method": "r²SCAN", "program": "dft", "energy_above_hull_meV_per_atom": 97, "magnetic_order": "none"}, "notes_on_the_results": {"notes": ["ε∞ is 3.24 and ε₀ is 13.1, and 1/ε∞ − 1/ε₀, as a mean over directions, is 0.232. The longitudinal polar modes that screen most lie between 65 and 84 meV.", "Electrons, at Γ: the conductivity mass is 0.37, and α uses ⟨√m⟩² = 0.37. Summed over the polar modes, α is 1.86, and with a mean phonon of 79 meV the length √(ħ/2mω) is 11.5 Å. The polaron is bound by 150 meV, and its mass is 0.53.", "Holes, at Γ: the conductivity mass is 1.9, and α uses ⟨√m⟩² = 1.8. Summed over the polar modes, α is 4.15, and with a mean phonon of 79 meV the length √(ħ/2mω) is 5.1 Å. The polaron is bound by 348 meV, and its mass is 6.1. With the band's anisotropy, the coupling adds to the polaron's mass, to first order, as α = 5.04 would in a round band. By direction and band, the masses run from about 0.51 to 3.2 or more, so one mass stands for them only roughly. So heavy a carrier, with so short a length, may really be a small polaron, which this model doesn't describe. The band is no ellipsoid, and by a rough estimate its warping could change the polaron's mass by over a fifth. So the polaron's mass counts as no value.", "Each band within 0.12 eV of an edge is calculated out to 0.4 Å⁻¹ from it, and interpolated smoothly between the calculated directions. The conductivity mass is from the carriers' mean squared speed in those bands, by Boltzmann's weights. Their kT is set to two fifths of the phonons' energy, so that a parabolic band's current would be carried at that energy.", "For the coupling and the range of masses, a band is taken as a parabola in each direction, which understates α and the polaron's mass where it flattens further out. Where it doesn't reach the phonons' energy, the parabola is fitted where it comes nearest to that, and is rough. In the coupling, a split-off band counts by its Boltzmann factor at 300 K, or is left out if it's over 0.04 eV away and flat in some direction. A polaron's mass is the conductivity mass times the factor that Feynman's whole solution gives for the ellipsoid that best fits its band."]}, "run_times": {"this_property": ["r²SCAN DFPT Γ-point phonons, permittivity and Born charges with their ground state (8 atoms, 120 k-points, further k-points of its own for the field's response): 20 s on 4 vCPUs (Intel Xeon 6975P-C).", "r²SCAN single point with band energies (8 atoms, 120 k-points, bands at 56 k-points): 8 s on 4 vCPUs (AMD EPYC).", "Together these used 1.9 vCPU-minutes."]}}